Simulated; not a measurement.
{"material": "amorphous Ti₀.₇Ba₀.₃O₁.₄₆N₀.₁₆ on GaN", "family": "amorphous insulators on GaN and silicon carbide", "design": {"channel": "GaN", "host": "Ti", "guest": "Ba", "share": 0.3, "nitrogen": 0.1}, "what": "band alignment of amorphous Ti₀.₇Ba₀.₃O₁.₄₆N₀.₁₆ on GaN(0001)", "method": "The line-up is the mean of 10 stacks in r²SCAN, and the insulator's edges are the median of 6 vibrating cells in dielectric-dependent PBE0. All were quenched with the learned potential PET-MAD. The channel's edges are HSE06's, with spin–orbit coupling. The code is our DFT code, but for the channel's lattice and spin–orbit shift and the permittivity, which are VASP's. The interfaces are abrupt, with no interlayer. A stack has a gap if r²SCAN gives it over 0.3 eV at its one k-point. The others are averaged in, and the barriers are unsound if they are the majority. The optical permittivity is from r²SCAN in VASP.", "check_against_measurements": {"summary": "Barriers for holes were compared with 18 photoemission values from three groups, mostly of simple oxides on GaN. A change of insulator within one group's values was 0.63 eV off, against 1.03 eV for predicting no change, but among the metal oxides alone it was hardly better than predicting no change. Barriers for electrons failed the same check (1.6 eV off, no better than no change), and oxynitrides, the interface's own dipole and the other properties are unchecked.", "properties": {"barrier for holes": {"bar": "missed, with an error in a change of 0.63 eV, where 0.5 was allowed and predicting no change gives 1.03", "least_change_taken_as_resolved": "0.65 eV"}}, "failed": {"barrier for electrons": "an error in a change of 1.63 eV, against a bar of 0.50 and 1.60 for predicting no change"}}, "known_limit": "Against 12 measured cases on GaN and SiC, ten of this method's conduction edges were within about 0.8 eV, as often high as low. MgO's was about 3 eV too low, and that of an oxide of Al and Ti 1.5 eV too high. So a change in the barrier for electrons between insulators was no better than predicting none.", "caveats": ["By our own rule, a cell is partly crystallised if its cations' strongest Bragg peak is over half a perfect crystal's. Glassy ones have 0.15 to 0.4 of it, and some lie between.", "The hybrid's gaps of these glasses can miss those of real films by about 2 eV either way. Silica's is 9.9 eV against a measured 8.9 (Afanas'ev and Stesmans, 2000), and MgO's barriers on GaN are 2.3 eV for holes and 0.1 for electrons, against a measured 1.2 and 2.8 (Supardan and colleagues, 2019)."], "against_photoemission": "This very pair wasn't compared. In the check's TiO₂ on GaN, the insulator's conduction edge over the channel's valence edge is 0.53 eV above one group's measured value, and the barrier for holes is 0.34 eV above one group's measured value. Nitrogen moves the valence edge, and this design may miss by another amount.", "percent_of_stacks_with_a_gap": 100.0, "channel_gap_ev": 3.154, "values": {"electron_barrier_ev": 1.176, "hole_barrier_ev": 0.322, "insulator_gap_ev": 4.652}, "standard_errors_of_sampling": {"electron_barrier_ev": 0.161, "hole_barrier_ev": 0.135, "insulator_gap_ev": 0.116}, "partly_crystallised_but_counted_with_the_rest": {"stacks": "0 of 10", "cells_of_the_glass": "0 of 6"}, "definitions": "The barrier for holes is the channel's valence edge less the insulator's, and that for electrons is the insulator's conduction edge less the channel's. By our own rule, the glass's valence edge passes over one filled level for every 20 anions, which in oxides usually puts it 0.2 to 0.7 eV under the highest, and with nitrogen can put it further. Its conduction edge passes over up to as many empty levels that are spread over fewer than ten atoms.", "run_times": ["r²SCAN and HSE06 on the channel's crystal in our DFT code (4 atoms): 11 s on 16 vCPUs (Intel Xeon).", "melt, quench and vibrations of the glass with PET-MAD, 6 runs (97 atoms): 1,449 to 1,665 s each on 4 vCPUs (AMD EPYC).", "r²SCAN relaxation of the glass in our DFT code, 6 runs (97 atoms): 287 to 1,271 s each on 16 vCPUs (Intel Xeon).", "levels of the glass in our DFT code, once with HSE06 and twice with dielectric-dependent PBE0, 6 runs (97 atoms): 453 to 743 s each on 16 vCPUs (Intel Xeon).", "melt and quench of the insulator on the channel with PET-MAD, 10 runs (281 atoms): 1,056 to 3,447 s each on 16 vCPUs (AMD EPYC).", "r²SCAN relaxation of the stack in our DFT code, 10 runs (371 atoms): 430 to 963 s each on 16 vCPUs (Intel Xeon)."]}